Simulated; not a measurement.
{"subject": "A step of wet etching: the Ge–Ge bond of GeH₂(GeH₃)–GeH₃, attacked in water by water, helped by NH₃, with 3 further water molecules", "context": "The cluster is a free molecule that stands for one site of germanium, with no lattice to hold it. The etchant is met in ammonia and the SC-1 clean. Clusters and etchants are crossed systematically, so this needn't be a workable etch, and one step's rate isn't a film's etch rate.", "cluster_smiles": "[GeH3][GeH2:1][GeH3:2]", "etchant_smiles": "[OH2:3].N", "numbered_atoms": "1 is the centre, 2 leaves it, and 3 or an atom like it attacks. Protons on N, O, S and halogens are free to move, so the names are of the starting forms.", "total_charge": 0, "method": {"search": "A learned potential (OrbMol-v2), with a correction for the solvent that we fitted to DFT, searched at random for the complexes, intermediates and saddles, with protons passing directly or by way of the other molecules. It kept only paths on which the named etchant breaks the named bond, though a water may bind the centre too, and which leave the cluster's other bonds whole. So an attack by another of the molecules, on another bond or on a capping group may be faster. Most of that search ran on a quicker network that we taught to copy the potential, which then refined the lowest. All structures are closed shells, so no path by way of radicals, or of the solid's own electrons and holes, was searched.", "structures_and_vibrations": "B3LYP-D4 in PySCF, in a C-PCM continuum of water with SMD's radii (but at least 2 Å for metals), then converged the lowest candidates, followed each saddle downhill to both its ends by relaxations in short steps, and gave the vibrations, by differences of its forces. Its basis is def2-SVP on H to F, and def2-TZVP on heavier atoms without the main groups' f functions, with diffuse functions on N, chalcogens and halogens. Every structure, vibration and energy here is from DFT or beyond. ", "energies": "Final energies are single points by PySCF, in the def2-TZVPD basis with density fitting, in SMD's continuum of water at 25 °C, with SMD18's radii for Br and I and at least 2 Å for each metal. Elements past Kr have def2's scalar-relativistic core potentials, and there is no other relativity, no spin–orbit coupling and no counterpoise correction. The second continuum is C-PCM, with 1.2 times the van der Waals radii (1.32 Å for H, and at least 2.4 Å for metals) and no surface tensions. The values in a vacuum are on the same structures. There most ions with two or more negative charges don't bind their last electrons, which only the basis holds in. CCSD(T) is a composite estimate of its basis limit in a vacuum, with ωB97M-V's solvation energy added: Hartree–Fock in quadruple zeta, MP2's correlation extrapolated from triple and quadruple zeta (both by PySCF), and Psi4's DLPNO-CCSD(T) less its local MP2 in triple zeta, with its normal cut-offs, but for a tight one on pairs and looser ones on triples. The bases are jun-cc-pV(n+d)Z for H, B to F and Al to Cl, cc-pwCVnZ for the d block, and aug-cc-pwCVnZ less its highest diffuse shell for the heavier p block, with core potentials from Cu on. The d block's outer cores and the heavier p block's d shells are correlated, and other cores are frozen. On 14 small reactions of ours, the local approximation was 0.014 eV (0.6% of their mean size) from canonical CCSD(T) on average, and at most 0.04 eV (3%), and bound every complex a little too weakly.", "charges_and_bond_orders": "Charges, Wiberg's bond orders (both in intrinsic atomic orbitals) and frontier levels are ωB97M-V's in SMD. Atoms are numbered by their lines in that point's own structure, and angles are in degrees.", "free_energies": "A free energy adds to each method's energy the zero-point and thermal terms of a rigid rotor and harmonic oscillator, with Grimme's free-rotor entropy for soft modes, at 1 mol/L. Each state is the lowest arrangement that was found for it, with no symmetry number or entropy of conformers, so values are for one bond. Changes of conformer and of hydrogen bonds, the moves of protons away from an intermediate's centre or within the reactants' and products' complexes, and a metal's uptake of water are all taken to be fast.", "barriers_and_rates": "The barrier is the largest rise in free energy along the path, from the separate reactants, their complex, or any intermediate that is reached before that rise's top. B3LYP-D4, with estimated thermal terms, judges which minima off the path are so reached. But where such a minimum seemed deep enough to raise the barrier, and its way in lay within about 30 kJ/mol of that top, ωB97M-V at 25 °C settles it for all methods. Every method's barrier is along the path that is lowest by ωB97M-V, which needn't be its own lowest. Rates are Eyring's, with no tunnelling or recrossing. The continuum is that of pure water at 25 °C at every temperature, which is a rough stand-in for a hot or concentrated bath, and its own entropy is counted in the energy. Bringing molecules together costs a gas's entropy here, so a barrier from the separate reactants probably grows too fast with temperature, by roughly 15 kJ/mol in 100 K, and these rates give no reliable activation energy."}, "known_errors": "These calculations missed their check against measurements, in every method. On 31 measured rates of molecules in water, ωB97M-V's barriers are 13 kJ/mol (17%) off on average, which is over a hundredfold in rate. It orders 49 of 53 clearly different pairs of molecules' rates rightly, but its differences are about as far off as the measured ones are large. Against 19 etch rates of Si, Ge and their compounds, each taken as one site's barrier, it's 27 kJ/mol (30%) off, and orders only 16 of 21 clear pairs rightly, so it doesn't predict selectivities. Its 22 activation energies are 30 kJ/mol (51%) too low on average. No molecule tested an oxidation, fluoride's attack on Si, or any bond of Si or Ge but Si–O, and nothing tested HfO₂, ZrO₂, a low-k film or any III–V compound but AlN. For bonds of Ge, ωB97M-V rightly makes SiGe slower than Si in TMAH, but with a barrier 40 kJ/mol (46%) too high. That of Ge in H₂O₂ is 57 (83%) too high, which wrongly makes it slower than Si there, though it really etches far faster. Water's own path also runs in such a bath, so a barrier above water's doesn't mean that this etchant slows the step. In our own tests, three new searches in place of the one, with an earlier and less thorough way of following them up, moved 102 barriers by 4 kJ/mol (6%) on average, 13 of them by over 10, and by at most 26. Converging and vibrating the structures again in a triple-zeta basis on every atom moved 21 smaller cases' barriers by 1.2 kJ/mol (1.4%) on average, and by at most 4. The forces leave out the grid's response. Adding it, on a finer grid, moved 34 structures' free energies by 0.3 kJ/mol on average (0.4% of a typical barrier), and by at most 3.", "separate_reactants": {"about": "The zero of every level is the cluster alone at 1 mol/L, and the etchant together with its waters at 1 mol/L, each in the continuum.", "cluster": {"centre": "Ge2", "centre's_charge": 0.15, "centre's_neighbours": [{"atoms": "Ge2–Ge3", "group": "GeH₃, which leaves", "length_ang": 2.437, "bond_order": 0.99, "charge": 0.28}, {"atoms": "Ge2–Ge1", "group": "GeH₃", "length_ang": 2.437, "bond_order": 0.99, "charge": 0.28, "angle_from_the_leaving_atom": 111}, {"atoms": "Ge2–H7", "group": "H", "length_ang": 1.546, "bond_order": 0.97, "charge": -0.08, "angle_from_the_leaving_atom": 110}, {"atoms": "Ge2–H8", "group": "H", "length_ang": 1.546, "bond_order": 0.97, "charge": -0.08, "angle_from_the_leaving_atom": 110}], "highest_filled_eV": -9.348, "lowest_empty_eV": 1.337}, "etchant_with_its_waters": {"molecules": "NH₃ + 4 H₂O", "highest_filled_eV": -10.638, "imaginary_modes_counted_as_real_per_cm": ["34i"]}}, "mechanism": "direct: no adduct of the new group was found to lie on the path", "lowest_path_found": [{"point": "the reactants' complex", "molecules": "Ge₃H₈ + NH₃ + 4 H₂O", "free_energy_at_25_C_kJ_per_mol": {"ωB97M-V": 28.3, "PBE0-D3(BJ)": 26.9, "r²SCAN-D4": 28.8, "LC-ωPBE-D3(BJ)": 26.1, "ωB97M-V in C-PCM": 45.1}, "energy_without_thermal_terms_by_ωB97M-V_kJ_per_mol": -29.5, "centre": "Ge2", "centre's_charge": 0.14, "centre's_neighbours": [{"atoms": "Ge2–Ge3", "group": "GeH₃, which leaves", "length_ang": 2.436, "bond_order": 1.0, "charge": 0.27}, {"atoms": "Ge2–Ge1", "group": "GeH₃", "length_ang": 2.437, "bond_order": 0.99, "charge": 0.27, "angle_from_the_leaving_atom": 110}, {"atoms": "Ge2–H12", "group": "H", "length_ang": 1.541, "bond_order": 0.97, "charge": -0.08, "angle_from_the_leaving_atom": 111}, {"atoms": "Ge2–H13", "group": "H", "length_ang": 1.546, "bond_order": 0.97, "charge": -0.07, "angle_from_the_leaving_atom": 110}]}, {"point": "held point 1", "what": "No lower saddle was found for this part, in which Ge2–O4 forms, Ge2–Ge3 breaks and H18 moves from O4 to O6. In its place this is the structure relaxed with Ge2–Ge3 held apart, from which DFT falls to the bonded side when it's let go.", "force_left_on_that_bond_eV_per_ang": 0.11, "free_energy_at_25_C_kJ_per_mol": {"ωB97M-V": 126.9, "PBE0-D3(BJ)": 130.2, "r²SCAN-D4": 129.1, "LC-ωPBE-D3(BJ)": 139.9, "ωB97M-V in C-PCM": 138.9}, "energy_without_thermal_terms_by_ωB97M-V_kJ_per_mol": 70.9, "centre": "Ge2", "centre's_charge": 0.67, "centre's_neighbours": [{"atoms": "Ge2–Ge3", "group": "GeH₃, which leaves", "length_ang": 3.996, "bond_order": 0.05, "charge": -0.41}, {"atoms": "Ge2–Ge1", "group": "GeH₃", "length_ang": 2.44, "bond_order": 0.97, "charge": 0.24, "angle_from_the_leaving_atom": 71}, {"atoms": "Ge2–O4", "group": "OH", "length_ang": 1.857, "bond_order": 0.69, "charge": -0.85, "hydrogen_bonds_accepted": 1, "angle_from_the_leaving_atom": 177}, {"atoms": "Ge2–H12", "group": "H", "length_ang": 1.542, "bond_order": 0.94, "charge": -0.09, "angle_from_the_leaving_atom": 77}, {"atoms": "Ge2–H13", "group": "H", "length_ang": 1.535, "bond_order": 0.95, "charge": -0.09, "angle_from_the_leaving_atom": 78}]}, {"point": "intermediate 1", "what": "an intermediate with the bond broken and a new group on the centre", "molecules": "Ge₂H₆O + GeH₃⁻ + NH₄⁺ + 3 H₂O", "free_energy_at_25_C_kJ_per_mol": {"ωB97M-V": 115.5, "PBE0-D3(BJ)": 113.6, "r²SCAN-D4": 110.1, "LC-ωPBE-D3(BJ)": 129.0, "ωB97M-V in C-PCM": 124.7}, "energy_without_thermal_terms_by_ωB97M-V_kJ_per_mol": 58.5, "centre": "Ge2", "centre's_charge": 0.68, "centre's_neighbours": [{"atoms": "Ge2–Ge3", "group": "GeH₃, which leaves", "length_ang": 4.431, "bond_order": 0, "charge": -0.39}, {"atoms": "Ge2–Ge1", "group": "GeH₃", "length_ang": 2.436, "bond_order": 0.97, "charge": 0.26, "angle_from_the_leaving_atom": 82}, {"atoms": "Ge2–O4", "group": "OH", "length_ang": 1.843, "bond_order": 0.7, "charge": -0.81, "hydrogen_bonds_accepted": 2, "angle_from_the_leaving_atom": 43}, {"atoms": "Ge2–H12", "group": "H", "length_ang": 1.538, "bond_order": 0.95, "charge": -0.09, "angle_from_the_leaving_atom": 145}, {"atoms": "Ge2–H13", "group": "H", "length_ang": 1.542, "bond_order": 0.94, "charge": -0.1, "angle_from_the_leaving_atom": 87}], "imaginary_modes_counted_as_real_per_cm": ["25i"]}, {"point": "saddle 1", "what": "Between the two ends of its descents, H18 moves from O4 to Ge3.", "unstable_mode_per_cm": "1331i", "that_mode_mostly_changes": ["O4–H18", "Ge3–H18"], "free_energy_at_25_C_kJ_per_mol": {"ωB97M-V": 145.1, "PBE0-D3(BJ)": 133.0, "r²SCAN-D4": 121.0, "LC-ωPBE-D3(BJ)": 145.5, "ωB97M-V in C-PCM": 148.2}, "energy_without_thermal_terms_by_ωB97M-V_kJ_per_mol": 100.9, "centre": "Ge2", "centre's_charge": 0.66, "centre's_neighbours": [{"atoms": "Ge2–Ge3", "group": "GeH₄, which leaves", "length_ang": 4.177, "bond_order": 0, "charge": -0.06}, {"atoms": "Ge2–Ge1", "group": "GeH₃", "length_ang": 2.442, "bond_order": 0.96, "charge": 0.23, "angle_from_the_leaving_atom": 129}, {"atoms": "Ge2–O4", "group": "O", "length_ang": 1.803, "bond_order": 0.81, "charge": -0.9, "hydrogen_bonds_accepted": 3, "angle_from_the_leaving_atom": 42}, {"atoms": "Ge2–H12", "group": "H", "length_ang": 1.549, "bond_order": 0.93, "charge": -0.12, "angle_from_the_leaving_atom": 118}, {"atoms": "Ge2–H13", "group": "H", "length_ang": 1.549, "bond_order": 0.93, "charge": -0.11, "angle_from_the_leaving_atom": 65}], "other_changing_bonds": [{"atoms": "Ge3–H18", "length_ang": 1.782, "bond_order": 0.62}, {"atoms": "O4–H18", "length_ang": 1.312, "bond_order": 0.33}], "other_imaginary_modes_counted_as_real_per_cm": ["37i"]}, {"point": "the products' complex", "molecules": "Ge₂H₆O + GeH₄ + NH₃ + 3 H₂O", "free_energy_at_25_C_kJ_per_mol": {"ωB97M-V": 41.1, "PBE0-D3(BJ)": 50.2, "r²SCAN-D4": 42.7, "LC-ωPBE-D3(BJ)": 40.2, "ωB97M-V in C-PCM": 50.2}, "energy_without_thermal_terms_by_ωB97M-V_kJ_per_mol": 0.7, "centre": "Ge2", "centre's_charge": 0.68, "centre's_neighbours": [{"atoms": "Ge2–Ge3", "group": "GeH₄, which leaves", "length_ang": 4.255, "bond_order": 0, "charge": 0.38}, {"atoms": "Ge2–Ge1", "group": "GeH₃", "length_ang": 2.436, "bond_order": 0.97, "charge": 0.25}, {"atoms": "Ge2–O6", "group": "OH", "length_ang": 1.832, "bond_order": 0.73, "charge": -0.83, "hydrogen_bonds_accepted": 2}, {"atoms": "Ge2–H12", "group": "H", "length_ang": 1.542, "bond_order": 0.93, "charge": -0.1}, {"atoms": "Ge2–H13", "group": "H", "length_ang": 1.542, "bond_order": 0.94, "charge": -0.1}], "imaginary_modes_counted_as_real_per_cm": ["6i"]}], "barrier": {"at_25_C_kJ_per_mol": {"ωB97M-V": 145.1, "PBE0-D3(BJ)": 133.0, "r²SCAN-D4": 129.1, "LC-ωPBE-D3(BJ)": 145.5, "ωB97M-V in C-PCM": 148.2}, "range_over_the_methods_kJ_per_mol": 19.1, "that_range_as_percent_of_ωB97M-V's_barrier": 13, "by_ωB97M-V_it_runs": "from the separate reactants to saddle 1", "its_parts_by_ωB97M-V_kJ_per_mol": {"energy_in_a_vacuum": 118.2, "the_continuum": -17.4, "zero_point_energy": -8.1, "thermal_enthalpy": -0.4, "minus_T_times_entropy": 52.7}, "the_same_rise_by_the_structures'_B3LYP-D4_kJ_per_mol": 137.5}, "rates": [{"celsius": 25, "barrier_by_ωB97M-V_kJ_per_mol": 145.1, "log10_of_the_rate_per_second_with_1_mol_per_L_of_etchant": {"ωB97M-V": -12.6, "PBE0-D3(BJ)": -10.5, "r²SCAN-D4": -9.8, "LC-ωPBE-D3(BJ)": -12.7, "ωB97M-V in C-PCM": -13.2}, "log10_of_the_dilute_rate_constant_from_the_separate_reactants_by_ωB97M-V_L_per_mol_s": -12.6}, {"celsius": 80, "barrier_by_ωB97M-V_kJ_per_mol": 155.4, "log10_of_the_rate_per_second_with_1_mol_per_L_of_etchant": {"ωB97M-V": -10.1, "PBE0-D3(BJ)": -8.3, "r²SCAN-D4": -7.7, "LC-ωPBE-D3(BJ)": -10.2, "ωB97M-V in C-PCM": -10.6}}], "net_reaction": {"about": "That bond's reaction with the neutral reagent, between separate molecules in the continuum with no explicit water, each at 1 mol/L but for water, which is pure. Against eight measured equilibria, ωB97M-V's net reactions are 28 kJ/mol (109%) too favourable for the four in which HF replaces a borate's OH, and 6 (47%) off on average for the rest.", "smiles": "O + [GeH3][GeH2][GeH3] >> [GeH4] + [OH][GeH2][GeH3]", "free_energy_at_25_C_kJ_per_mol": {"ωB97M-V": 8.3, "PBE0-D3(BJ)": 20.3, "r²SCAN-D4": 10.3, "LC-ωPBE-D3(BJ)": 12.8, "CCSD(T)": 15.0, "ωB97M-V in C-PCM": 9.5}, "energy_without_thermal_terms_by_ωB97M-V_kJ_per_mol": 27.6}, "starts_in_the_search": 9451, "series": ["Ge–GeH₃, with H or GeH₃ on the centre, in which what changes is the number of GeH₃ groups on the centre", "Ge(GeH₃)–GeH₃, with H or OH on the centre, in which what changes is the number of OH groups on the centre", "Ge(GeH₃)–GeH₃, with H or F on the centre, in which what changes is the number of F groups on the centre", "MH₂ with two M′H₃ groups, one of which leaves, in which what changes is the elements M and M′", "GeH₂(GeH₃)–GeH₃ with each etchant"], "structures_ang": {"the separate cluster": ["Ge 0.078 -1.775 1.013", "Ge -0.942 0.286 0.205", "Ge 0.616 1.564 -1.163", "H 1.325 -1.458 1.865", "H -0.905 -2.591 1.881", "H 0.518 -2.656 -0.175", "H -2.202 -0.053 -0.624", "H -1.400 1.145 1.406", "H -0.028 2.865 -1.689", "H 1.074 0.728 -2.376", "H 1.867 1.945 -0.344"], "the reactants' complex": ["Ge -1.468 -0.397 -2.913", "Ge -1.470 0.882 -0.839", "Ge 0.234 2.619 -0.940", "O -0.117 -2.715 2.016", "N 0.059 1.637 2.780", "O 1.521 -0.440 1.847", "O 1.749 -1.096 -0.803", "O 0.004 -3.213 -0.770", "H -0.025 -0.649 -3.395", "H -2.215 0.372 -4.023", "H -2.156 -1.769 -2.733", "H -1.221 -0.055 0.360", "H -2.859 1.531 -0.639", "H 1.642 1.991 -0.997", "H 0.041 3.470 -2.214", "H 0.177 3.567 0.277", "H 0.466 -1.924 2.023", "H -0.160 -2.960 1.066", "H -0.925 1.478 2.549", "H 0.313 2.536 2.363", "H 0.110 1.755 3.794", "H 1.001 0.360 2.201", "H 2.355 -0.455 2.340", "H 1.676 -0.771 0.128", "H 1.488 -0.343 -1.355", "H -0.812 -2.984 -1.240", "H 0.594 -2.427 -0.884"], "held point 1": ["Ge -1.448 0.816 1.180", "Ge -1.415 1.154 -1.236", "Ge -1.612 -2.760 -0.453", "O -1.239 2.974 -1.561", "N 1.623 -1.153 -0.335", "O 1.279 3.688 -0.869", "O 1.345 -2.821 1.968", "O 2.157 1.485 0.491", "H -0.280 -0.053 1.670", "H -2.775 0.155 1.603", "H -1.351 2.200 1.862", "H -2.718 0.728 -1.942", "H -0.183 0.622 -1.981", "H -1.522 -4.238 -1.073", "H -1.174 -3.245 1.023", "H -3.176 -2.865 -0.123", "H -1.918 3.490 -1.098", "H 0.349 3.486 -1.154", "H 0.659 -1.295 -0.687", "H 1.722 -1.751 0.513", "H 2.294 -1.447 -1.052", "H 1.838 2.272 -0.020", "H 1.767 3.845 -1.691", "H 0.432 -3.052 1.699", "H 1.817 -3.668 1.986", "H 1.751 1.578 1.367", "H 1.779 -0.147 -0.087"], "intermediate 1": ["Ge 2.227 -0.056 3.000", "Ge 0.072 1.057 2.764", "Ge -0.676 -2.351 0.032", "O -0.465 0.823 1.016", "N 0.687 -0.240 -2.767", "O -2.113 -0.117 -2.499", "O 1.561 1.451 -0.705", "O -2.298 1.913 -0.647", "H 3.134 0.351 1.822", "H 2.909 0.351 4.321", "H 2.041 -1.585 2.981", "H 0.129 2.589 2.890", "H -1.043 0.478 3.658", "H 0.465 -2.812 -0.997", "H -1.868 -2.549 -1.031", "H -0.857 -3.798 0.689", "H -2.239 0.607 -1.835", "H -0.543 -0.154 0.798", "H 1.093 0.393 -2.033", "H 1.035 0.022 -3.694", "H -0.361 -0.169 -2.738", "H 0.957 -1.209 -2.561", "H -2.214 -0.940 -1.986", "H 2.365 1.148 -0.256", "H 0.833 1.261 -0.059", "H -3.160 1.964 -0.207", "H -1.674 1.572 0.045"], "saddle 1": ["Ge 0.490 -0.335 -2.818", "Ge 0.061 1.527 -1.299", "Ge -3.124 2.062 1.351", "O -0.445 0.910 0.319", "N -0.919 -1.720 0.510", "O 3.085 -0.657 0.199", "O 1.558 0.688 2.006", "O 1.586 -2.934 -0.008", "H 1.914 -0.899 -2.635", "H 0.344 0.115 -4.288", "H -0.516 -1.478 -2.565", "H 1.322 2.405 -1.104", "H -1.091 2.421 -1.822", "H -4.426 1.594 0.604", "H -3.509 1.733 2.839", "H -3.325 3.621 1.338", "H 2.930 -0.214 -0.649", "H -1.573 1.422 0.751", "H -0.024 -2.235 0.344", "H -1.618 -2.022 -0.175", "H -0.748 -0.663 0.412", "H -1.266 -1.930 1.451", "H 2.578 -0.119 0.862", "H 0.771 0.835 1.393", "H 1.876 1.575 2.233", "H 1.889 -3.557 0.669", "H 2.180 -2.145 0.080"], "the products' complex": ["Ge 0.852 -2.904 -1.507", "Ge -0.437 -1.956 0.330", "Ge -2.211 1.029 -2.128", "O -1.556 1.598 1.616", "N 1.608 0.784 -1.356", "O 0.166 -0.258 0.663", "O 1.841 0.043 2.779", "O 0.405 2.374 3.482", "H 0.576 -2.138 -2.814", "H 2.357 -2.820 -1.187", "H 0.466 -4.384 -1.704", "H -1.946 -1.834 0.036", "H -0.227 -2.693 1.669", "H -1.339 2.137 -1.513", "H -2.930 1.582 -3.373", "H -1.328 -0.161 -2.533", "H -1.769 2.191 0.880", "H 2.554 0.402 -1.405", "H 1.702 1.798 -1.261", "H 1.171 0.612 -2.264", "H 0.977 1.589 3.335", "H 0.699 0.131 -0.115", "H -0.963 0.908 1.217", "H 1.682 -0.691 3.392", "H -3.257 0.568 -1.099", "H 1.239 -0.131 2.009", "H -0.333 2.225 2.851"]}, "run_times": ["search by a learned potential (OrbMol-v2) plus a model of solvation (27 atoms): 652 s on 32 vCPUs (Intel Xeon).", "convergence of saddles, with the descents to their ends, by B3LYP-D4 in C-PCM water, in PySCF, 2 runs (27 atoms): 1,005 to 1,192 s each on 8 vCPUs (AMD EPYC).", "relaxation of the lowest candidates by B3LYP-D4 in C-PCM water, in PySCF, 3 runs (27 atoms): 593 to 634 s each on 8 vCPUs (AMD EPYC).", "vibrations by B3LYP-D4 in C-PCM water, in PySCF, 5 runs (27 atoms): 873 to 1,496 s each on 16 vCPUs (AMD EPYC, Intel Xeon).", "search by a learned potential (OrbMol-v2) plus a model of solvation, 2 runs (11 to 16 atoms): 83 to 433 s each on 16 vCPUs (AMD EPYC).", "relaxation of the lowest candidates by B3LYP-D4 in C-PCM water, in PySCF, 5 runs (3 to 16 atoms): 17 to 155 s each on 4 vCPUs (AMD EPYC).", "vibrations by B3LYP-D4 in C-PCM water, in PySCF, 5 runs (3 to 16 atoms): 7 to 267 s each on 4 vCPUs (AMD EPYC).", "search by a learned potential (OrbMol-v2) plus a model of solvation, 3 runs (3 to 9 atoms): 10 to 26 s each on 4 vCPUs (AMD EPYC).", "def2-TZVPD single points in PySCF, in four functionals in SMD water, and in ωB97M-V also in C-PCM and a vacuum, 10 runs (3 to 27 atoms): 18 to 913 s each on 4 vCPUs (AMD EPYC)."]}